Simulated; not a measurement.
{"formula": "Pd3Sn2S2", "space_group": "I2_13", "property": "optical response and colour of a metal", "method": {"name": "r²SCAN", "program": "dft", "known_error": "In our tests on 21 metals, its reflectance near 633 nm missed the measured one by 4 percentage points in the median, but by 19 to 28 in copper, TiN and AuAl₂, and in an earlier test by 38 in VN."}, "notes": ["The spectrum is that of independent particles, without local fields or spin–orbit coupling. The free electrons' damping isn't calculated, but taken as 0.1 eV. The transitions between bands are smeared by 0.1 eV, and their lifetimes, which would smooth peaks and dips, are left out.", "A reflectance is a flat surface's at normal incidence, and the colour is that of its mirror reflection in daylight. They and ε are means over polarisations. The film is free-standing and has that mean ε, and the sunlight is AM1.5G. The sphere is far smaller than the wavelength, and a value for a range is a mean over photon energy. The dip is the lowest clear local minimum from 390 to 750 nm, and its place is only rough.", "The lowest plasmon is taken as the first energy at which ε₁ rises through zero with an ε₂ under 2, or under 5 if that zero is sharp. The strongest peak of energy loss can lie far higher. Over 8 eV ε₁ often grazes zero, so the plasmon can be many eV wide, and another zero could have counted. Its energy hasn't been tested against measurement."], "caution": "The crystal's structure or ground state is in some doubt; see the notes after the results.", "structure": {"cell": {"a": 8.224}, "sites": [["Pd", "12b", 0.2883, 0, 0.25], ["Sn", "8a", -0.0029, -0.0029, -0.0029], ["S", "8a", 0.2815, 0.2815, 0.2815]], "relaxed_in": "r²SCAN", "starting_structure": "a guess, made by putting other elements into another crystal's structure, and relaxing or resizing it with learned potentials"}, "values": {"unscreened_plasma_energy_of_free_electrons_eV": 2.07, "lowest_plasmon_eV": 13.71, "interband_onset_eV": null, "reflectance_percent": {"450 nm": 43, "550 nm": 41, "633 nm": 48, "650 nm": 49}, "permittivity_at_633_nm": {"ε1": -0.63, "ε2": 13}, "dip_in_reflectance": {"wavelength_nm": 530, "reflectance_percent": 41}, "interband_ε2": {"0.5 eV": 93, "0.75 eV": 61, "1 eV": 35, "1.25 eV": 22, "1.5 eV": 16, "2 eV": 13, "3 eV": 12, "5 eV": 6.1}, "plasmonic_quality_−ε1/ε2_at_633_nm": 0.05, "colour_CIELAB": {"L*": 72, "a*": 6, "b*": 0, "C*": 6}, "sunlight_absorbed_by_an_opaque_piece_percent": 45, "daylight_through_a_10_nm_film_percent": 36, "absorption_of_a_small_sphere_in_water_um2_per_um3": {"400 to 700 nm": 18, "700 to 1350 nm": 7.3}, "mean_interband_ε2_from_800_to_2500_nm": 40}, "ground_state": {"method": "r²SCAN", "program": "dft", "energy_above_hull_meV_per_atom": 86, "magnetic_order": "none"}, "notes_on_the_results": {"notes": ["The mean ε₁ first rises through zero at 2.14 eV, but with an ε₂ of 12 that is too damped to count as a plasmon. The lowest zero that is sharp, or has little loss, is the plasmon at 13.71 eV.", "The mean ε₂ of the transitions between bands is already over 1 at 0.3 eV, the lowest energy that is looked at, so no onset is given. A clear window, in which it stays under 1 just above the plasmon, is looked for only where the plasmon lies under 5 eV.", "The absorption of a small sphere of it in water has no strong, clear peak between 0.5 and 5 eV, but rises to 77 μm² per μm³ by 5 eV. The sphere's plasmon needs ε₁ near −3.5 and a small ε₂.", "The remaining notes are on the crystal's structure and ground state.", "Learned potentials relaxed some other structures of this formula and put them higher, and DFT didn't calculate them, so one may still be lower."]}, "run_times": {"this_property": ["r²SCAN single point with independent-particle optics (14 atoms, 6×6×6 k-mesh, 207 bands, k·p interpolation between the k-points): 66 s on 4 vCPUs (AMD EPYC)."]}}